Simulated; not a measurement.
{"formula": "Y2MgRh2", "space_group": "Immm", "property": "orbital make-up of the electronic states", "method": {"name": "r²SCAN, with Löwdin's projections of the states", "program": "our DFT code", "known_error": "In our tests on 61 crystals, our DFT code and VASP agreed within 0.05 eV on a centre and 1 point on a share nine times in ten, but another choice of orbitals often changes a share by 10 to 60% of itself, and typically moves a centre by 0.1 eV, or by 0.3 for an early metal's d and 0.7 for a metal's p."}, "notes": ["Our DFT code projects the states on free atoms' orbitals, made orthogonal by Löwdin's method, and our own script averages over energy, so counts and shares are approximate.", "A shell's centre is the mean energy of the middle 80% of its filled states, over all its element's atoms, and its marks are the means around their 10% and 90% points. Its count includes its share of the bonds, so a formally empty shell has one too.", "Energies are from the Fermi level, and states are counted down to −12 eV, or −17 for Y 4d. A shell may have gaps between its marks, so its centre is a mean and needn't be a level. Weight in a distant band can pull a mark far out, and the centre too.", "Densities of states are of both spins, and are converged to about 5%, except beside narrow peaks and in dips. Those at the Fermi level are averaged over about 0.1 eV, so beside a steep edge they take in its tail.", "The rest of the states lies in shells that aren't named, such as most elements' outer s, or in no orbital, as between the atoms. Most metals' empty p shells aren't projected on, so their neighbours' counts and shares take in part of that weight.", "The d shell of Y is wide enough to take in part of the neighbours' states, so its weight in the filled states and at the Fermi level can be too high."], "structure": {"cell": {"a": 4.214, "b": 5.957, "c": 8.29}, "sites": [["Y", "4i", 0, 0, 0.2977], ["Mg", "2b", 0, 0.5, 0.5], ["Rh", "4g", 0, 0.2704, 0]], "relaxed_in": "r²SCAN", "starting_structure": "a calculated one from the Alexandria database"}, "values": {"filled_shells": {"Y 4d": {"electrons_per_atom": 2.0, "centre_eV": -2.23, "lower_mark_eV": -3.7, "upper_mark_eV": -0.4}, "Rh 4d": {"electrons_per_atom": 8.6, "centre_eV": -2.32, "lower_mark_eV": -3.3, "upper_mark_eV": -1.2}}, "states_at_the_fermi_level_per_eV_per_atom": 0.52, "mean_states_per_eV_per_atom_in_ranges_from_the_fermi_level": {"−1.5 to 0 eV": 0.64, "−0.3 to 0 eV": 0.53, "0 to 0.3 eV": 0.43, "0 to 1.5 eV": 0.67}, "shares_at_the_fermi_level_percent": {"Y 4d": 46, "Rh 4d": 23, "the rest": 31}, "states_at_the_fermi_level_per_eV_per_atom_of_its_element": {"Y 4d": 0.59, "Rh 4d": 0.3}}, "ground_state": {"method": "r²SCAN", "program": "our DFT code", "energy_above_hull_meV_per_atom": 2, "magnetic_order": "none"}, "notes_on_the_results": {"notes": ["Within 1.5 eV of the Fermi level the density of states, per eV and atom and averaged over about 0.1 eV, is highest (1.12) at the lower end of that range. Within 1.5 eV of the Fermi level it is lowest (0.40) at −0.75 eV."]}, "run_times": {"this_property": ["Our DFT code, r²SCAN single point with density of states (5 atoms, 10×10×10 k-mesh, 19×19×19 k-mesh for the density of states): 26 s on 16 vCPUs (AMD EPYC)."]}}